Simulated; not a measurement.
{"formula": "VPd6Tl", "space_group": "P4/mmm", "property": "electric field gradients and quadrupole couplings", "method": {"name": "r²SCAN", "program": "our DFT code", "known_error": "In our tests on 74 crystals, none a known magnet or with a U, 83 quadrupole couplings lay typically 10% from the measured ones, but small ones can be far off, and in four salts with nearly degenerate d orbitals Fe's Mössbauer splittings were mostly 1.6 to 3 times too large."}, "notes": ["The gradients are for atoms at rest. Vzz is the tensor's principal value of largest size. A coupling is the size of eQVzz/h, for the isotope's tabulated quadrupole moment Q (Stone, IAEA, INDC(NDS)-0833, 2021). A site's number counts its element's sites in the structure's order.", "Spin–orbit coupling is left out, which can move the gradients at and beside Tl. In our tests it moved some heavy elements' by next to nothing, and Bi's in Bi₂Se₃ by over half.", "We haven't compared a gradient at Tl with measurement, so the known error doesn't cover it.", "The gradients are those of the magnetic state, whose order, uneven filling of the orbitals or slight distortion can give a site a gradient or an asymmetry that the structure's symmetry forbids. Where it makes a site's atoms differ, the largest is given. An NQR line leaves out the hyperfine field of that order, which would split it.", "The remaining notes are on the crystal's structure and ground state.", "r²SCAN can give a metal moments that are too large, or that the real one lacks, and can choose the wrong order."], "caution": "Some of these results are doubtful; see the notes after them.", "values": {"sites": {"V": {"Vzz_1e21_V_per_m2": -2.25, "asymmetry": 0.0, "Vzz_axis": "along c", "isotope": "51V", "quadrupole_coupling_size_MHz": 2.83, "highest_NQR_line_MHz": 0.605}, "Pd1": {"Vzz_1e21_V_per_m2": -8.4, "asymmetry": 0.0, "isotope": "105Pd", "quadrupole_coupling_size_MHz": 134, "highest_NQR_line_MHz": 40.2}, "Pd2": {"Vzz_1e21_V_per_m2": -5.64, "asymmetry": 0.0, "isotope": "105Pd", "quadrupole_coupling_size_MHz": 90.0, "highest_NQR_line_MHz": 27.0}, "Pd3": {"Vzz_1e21_V_per_m2": -7.14, "asymmetry": 0.12, "isotope": "105Pd", "quadrupole_coupling_size_MHz": 114, "highest_NQR_line_MHz": 34.1}, "Tl": {"Vzz_1e21_V_per_m2": 6.63, "asymmetry": 0.0}}}, "structure": {"cell": {"a": 3.951, "c": 7.961}, "sites": [["V", "1a", 0, 0, 0], ["Pd", "1c", 0.5, 0.5, 0], ["Pd", "1d", 0.5, 0.5, 0.5], ["Pd", "4i", 0, 0.5, 0.2335], ["Tl", "1b", 0, 0, 0.5]], "relaxed_in": "r²SCAN", "starting_structure": "a calculated one from the Alexandria database"}, "ground_state": {"method": "r²SCAN", "program": "our DFT code", "energy_above_hull_meV_per_atom": 0, "magnetic_order": "antiferromagnetic"}, "notes_on_the_results": {"notes": ["By Löwdin's projections, V's d orbitals hold 3.64 electrons, and dxy + dx²−y² − (dxz + dyz)/2 − dz² is −0.15, with z along the axis of Vzz. These counts move charge from anions to cations, so they compare only between sites with like neighbours, and to about 0.03 electron. A positive imbalance makes Vzz more positive, but uneven p orbitals, which aren't counted, often outweigh it.", "The gradient at Pd1, Pd2 and Pd3 is what is left of large parts that cancel. In our repeats of gradients over 0.3 × 10²¹ V/m² that passed our other checks, our DFT code's and VASP's sizes differed by over a quarter at 3 of 36 sites of Pd and 12 of 55 of Pt.", "At Pd1, Pd2, Pd3 and Tl, a coarser mesh of k-points may change the gradient by up to a quarter, or by 0.04 × 10²¹ V/m² where it is small."]}, "run_times": {"this_property": ["Our DFT code, r²SCAN single point with electric field gradients, 2 runs (16 atoms, spin-polarised): 75 s (392 k-points) and 2.8 min (800 k-points) on 16 vCPUs (Intel Xeon).", "Our DFT code, r²SCAN single point (16 atoms, 392 k-points, spin-polarised): 60 s on 16 vCPUs (Intel Xeon).", "Together these used 80 vCPU-minutes."]}}